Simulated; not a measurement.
{"material": "amorphous Al₆₄Hf₃₆ oxide", "family": "amorphous high-κ oxides", "design": {"base": "Hf", "second": "Al", "second_percent": 64, "third": null, "third_percent": 0, "fourth": null, "fourth_percent": 0, "nitrogen": 0}, "nominal_atomic_percent": {"Al": 23.88, "Hf": 13.43, "O": 62.69}, "method": "The learned potential PET-MAD-S 1.6 cooled 6 melts of about 100 atoms (starting temperature 4100 to 4300 K) at 89 to 95 K/ps, with its pressure corrected to DFT's, to 45% of their starting temperature, and then to 300 K in a few ps. r²SCAN+rVV10 then relaxed each glass's atoms and volume at 0 K. Springs kept the hot anions from pairing. So fast a quench leaves more disorder than a real glass has, and the composition may really crystallise or unmix. VASP then calculated the cells in r²SCAN+rVV10 at one k-point, without spin. A cell counts as relaxed if no force is over 0.15 eV/Å. A learned potential proposes how the ions follow a strain or a field, and directions in which it slides are pinned. That can leave one cell's modulus a fifth too high. The moduli are Voigt's averages, an upper bound. Neighbours are counted within 1.32 times the cation's usual distance to its three nearest anions, and their means are over the cations. The mean bond length averages each kind of bond's median. The formation energy is from the elements' crystals and molecules, whose runs had their own cutoff and k-meshes, with no correction. The electrons' responses are plain r²SCAN's. The spectrum is of independent electrons on a finer mesh, with the empty bands raised by HSE06's shift. Tauc's line is fitted where α is 30,000 to 200,000 per cm, and no gap is given where it ends well below the cells' lowest transitions. The index is at 633 nm, from ε∞ in a finite field, with that spectrum's dispersion.", "check_against_measurements": {"summary": "Against measurements on dense films and bulk glasses of oxides and oxynitrides, this method's mean error, and its root-mean-square error in a change, were: density 1% low and 5% (45 cases); Young's modulus 18% low and 21% (29 cases); index 1% high and 3% (34 cases); dielectric constant κ 3% low and 37% (76 cases); Tauc gap 13% low and 23% (31 cases, and 1 with no value). Over amorphous materials of all sorts, they were 1% high and 2% for 50 bond lengths, and 1% high and 13% for 53 coordination numbers. No formation energy or thermal conductivity was compared.", "properties": {"density": {"bar": "met", "least_change_taken_as_resolved": "12%"}, "Young's modulus": {"bar": "missed, with an error in a change of 21% (23% among films), against a bar of 11% and 64% for predicting no change", "least_change_taken_as_resolved": "26%"}, "refractive index": {"bar": "missed, with an error in a change of 4.1% among films, against a bar of 3.5% and 19% for predicting no change", "least_change_taken_as_resolved": "7%"}, "dielectric constant κ": {"bar": "missed, with an error in a change of 37% (45% among films), against a bar of 15% and 90% for predicting no change", "least_change_taken_as_resolved": "57%"}, "Tauc gap": {"bar": "missed, with an error in a change of 23%, against a bar of 9% and 39% for predicting no change", "least_change_taken_as_resolved": "26%"}, "mean bond length": {"bar": "missed, with an error in a change of 2.7% among films, against a bar of 2% and 22% for predicting no change", "least_change_taken_as_resolved": "4%"}, "mean coordination number": {"bar": "missed, with an error in a change of 13% (15% among films), against a bar of 10% and 69% for predicting no change", "least_change_taken_as_resolved": "17%"}}}, "density_g_per_cm3": {"mean": 5.945, "standard_error": 0.054, "cells": 6}, "youngs_modulus_gpa": {"mean": 154.467, "standard_error": 6.242, "cells": 6}, "refractive_index": {"mean": 1.853, "standard_error": 0.006, "cells": 4}, "static_dielectric_constant": {"mean": 12.286, "standard_error": 0.571, "cells": 4}, "tauc_gap_ev": {"mean": 5.91, "standard_error": 0.04, "cells": 4}, "mean_coordination": {"mean": 5.249, "standard_error": 0.035, "cells": 6}, "mean_bond_length_angstrom": {"mean": 1.941, "standard_error": 0.003, "cells": 6}, "formation_energy_ev_per_atom": {"mean": -3.414, "standard_error": 0.007, "cells": 6}, "reuss_lower_bound_on_youngs_modulus_gpa": 134.263, "neighbours": {"Al": {"O": {"number": 4.66, "median_distance_angstrom": 1.817}}, "Hf": {"O": {"number": 6.296, "median_distance_angstrom": 2.104}}, "O": {"Al": {"number": 1.775, "median_distance_angstrom": 1.817}, "Hf": {"number": 1.349, "median_distance_angstrom": 2.104}}}, "spectrum": {"note": "Near and below the gap it includes the defect states that so fast a quench leaves.", "photon_energy_ev": [4.9, 5.4, 5.9, 6.4, 6.9, 7.4, 7.9, 8.4, 8.9], "epsilon_2": [0.0, 0.0, 0.028, 0.245, 0.861, 1.713, 2.555, 3.104, 3.258]}, "notes_on_the_results": {"remarks": ["HSE06's highest filled and lowest empty levels at Γ, which may be a defect's, lie 5.52, 5.79, 5.54, 5.60 eV apart in the cells. It puts the six levels on each side of the gap 1.16 eV further apart, on average, than r²SCAN does.", "Tauc's line is fitted to the cells' mean r²SCAN spectrum of independent electrons, raised by that much, where α is 30,000 to 200,000 cm⁻¹. α first reaches 10,000 cm⁻¹ at 6.05 eV and 100,000 cm⁻¹ at 6.80 eV.", "The cells' own indices are 1.870, 1.845, 1.845, 1.851, and those cells' mean density is 5.921 g/cm³."]}, "run_times": ["melt and quench on the learned potential PET-MAD-S 1.6, 6 runs (99 to 102 atoms): 6,459 to 9,044 s each on 4 vCPUs (AMD EPYC).", "r²SCAN+rVV10 relaxation in VASP, 6 runs (99 to 102 atoms): 198 to 369 s each on 16 vCPUs (AMD EPYC, Intel Xeon).", "r²SCAN response to a field in VASP, 4 runs (99 to 102 atoms): 593 to 1,551 s each on 16 vCPUs (AMD EPYC, Intel Xeon).", "r²SCAN+rVV10 force constants in VASP, 4 runs (99 to 102 atoms): 431 to 593 s each on 16 vCPUs (AMD EPYC, Intel Xeon).", "r²SCAN+rVV10 elastic constants in VASP, 6 runs (99 to 102 atoms): 603 to 1,334 s each on 16 vCPUs (AMD EPYC, Intel Xeon).", "HSE06 levels in VASP, 4 runs (99 to 102 atoms): 114 to 205 s each on 16 vCPUs (AMD EPYC).", "r²SCAN optical spectrum in VASP, 4 runs (99 to 102 atoms): 380 to 662 s each on 16 vCPUs (AMD EPYC, Intel Xeon)."]}